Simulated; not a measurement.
{"formula": "IrZn4", "space_group": "C2/c", "property": "electric field gradients and quadrupole couplings", "method": {"name": "r²SCAN", "program": "dft", "known_error": "These runs use's own PAW data, which differ from the ground state's."}, "notes": ["The gradients are for atoms at rest. Vzz is the tensor's principal value of largest size. A coupling is the size of eQVzz/h, for the isotope's tabulated quadrupole moment Q (Stone, IAEA, INDC(NDS)-0833, 2021). A site's number counts its element's sites in the structure's order.", "Spin–orbit coupling is left out, which can move the gradients at and beside Ir. In our tests it moved some heavy elements' by next to nothing, and Bi's in Bi₂Se₃ by over half."], "caution": "Some of these results are doubtful; see the notes after them.", "values": {"sites": {"Ir": {"Vzz_1e21_V_per_m2": 9.26, "asymmetry": 0.83, "Vzz_axis": "along c", "isotope": "191Ir", "quadrupole_coupling_size_MHz": 183, "highest_NQR_line_MHz": 101}, "Zn1": {"Vzz_1e21_V_per_m2": 6.18, "asymmetry": 0.65, "isotope": "67Zn", "quadrupole_coupling_size_MHz": 18.2, "highest_NQR_line_MHz": 5.11}, "Zn2": {"Vzz_1e21_V_per_m2": 7.03, "asymmetry": 0.98, "isotope": "67Zn", "quadrupole_coupling_size_MHz": 20.7, "highest_NQR_line_MHz": 5.5}}}, "structure": {"cell": {"a": 9.136, "b": 4.717, "c": 6.839, "beta": 110.96}, "sites": [["Ir", "4e", 0, 0.1678, 0.25], ["Zn", "8f", 0.0883, 0.3291, 0.945], ["Zn", "8f", 0.2064, 0.1431, 0.6481]], "relaxed_in": "r²SCAN", "starting_structure": "a guess, made by putting other elements into another crystal's structure, and relaxing or resizing it with learned potentials"}, "ground_state": {"method": "r²SCAN", "program": "dft", "energy_above_hull_meV_per_atom": 0, "magnetic_order": "none"}, "notes_on_the_results": {"notes": ["By Löwdin's projections in the DFT code, Ir's d orbitals hold 8.63 electrons, and dxy + dx²−y² − (dxz + dyz)/2 − dz² is −0.03, with z along the axis of Vzz. These counts move charge from anions to cations, so they compare only between sites with like neighbours, and to about 0.03 electron. A positive imbalance makes Vzz more positive, but uneven p orbitals, which aren't counted, often outweigh it.", "The gradient at Ir is less sure than the known error says.", "At Zn1 and Zn2, a coarser mesh of k-points may change the gradient by up to a quarter, or by 0.04 × 10²¹ V/m² where it is small.", "Where the asymmetry is near 1, Vzz's sign and axis say little.", "The remaining notes are on the crystal's structure and ground state.", "Learned potentials relaxed some other structures of this formula and put them higher, and DFT didn't calculate them, so one may still be lower."]}, "run_times": {"this_property": ["r²SCAN single point with electric field gradients (10 atoms, 3,179 k-points): 31 s on 16 vCPUs (Intel Xeon).", "r²SCAN single point with electric field gradients on a coarser k-mesh as a check (10 atoms, 1,470 k-points): 1.8 min on 4 vCPUs (Intel Xeon).", "r²SCAN single point (10 atoms, 720 k-points): 17 s on 16 vCPUs (AMD EPYC).", "Together these used 20 vCPU-minutes."]}}